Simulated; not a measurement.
{"series": "Core levels after adsorption of Cr(CO)6 on bare silicides and aluminides", "what_changes": "the compound", "about": "These values are gathered from the members' own records, and the series may have further members that aren't given here. A pair of members is compared in the methods that have both. The methods disagree on it if two put it in opposite orders, each by more than any stated margin, and it's otherwise too close to tell if one is within that margin. Signs are counted likewise. A percentage is null where the mean size is within the margin. Agreement between methods doesn't show that they're right.", "quantities": [{"quantity": "Cr 2p3/2 binding energy from the Fermi level, in eV", "methods_and_checks": ["Plane-wave PAW DFT in VASP 6.6.1, as the difference of total energies with and without a core hole, corrected on a surface for the hole's periodic images. Each functional takes the same structure, which r²SCAN+rVV10 in our DFT code relaxed, mostly from a learned potential's proposal. Each element's binding energies are tied to one measured line, so the functionals' agreement on their size shows little, and it's their changes between members that test them. The runs have a frozen core, and on our test molecules r²SCAN's 2p shifts of Al, Si, P and S were on average 6 to 7% larger than all-electron PySCF's, by up to 0.6 eV, and some metals' were off by as large a share or more. A small shift whose initial- and final-state parts nearly cancel can be off by a larger one. A member with unlike atoms of an element gives the sort that its note names. Unless the quantity names an element, that atom can be of another element from one member to the next, as the one that binds comes first. Outside metals each face has its own zero, its vacuum level, so a change of binding energy between faces includes that of their potentials, and spectra wouldn't show it as it stands. Members can differ in their site and coverage, and their own records have the known errors."], "members": [{"member": "bare NiSi(010), in the setting Pnma, whose b is the shortest axis", "note": "2p3/2 of Cr in Cr(CO)6, bonded to 6 C; its own record has a doubt; its sort is unchecked against measurements", "r²SCAN": 574.43, "RPBE": 574.51, "PBEsol": 574.46}, {"member": "bare NiAl(110)", "note": "2p3/2 of Cr in Cr(CO)6, bonded to 6 C; its sort is unchecked against measurements", "r²SCAN": 574.94, "RPBE": 574.97, "PBEsol": 574.93}, {"member": "bare RuAl(110)", "note": "2p3/2 of Cr in Cr(CO)6, bonded to 6 C, and to 2 Al of the surface; its sort is unchecked against measurements", "r²SCAN": 573.96, "RPBE": 574.04, "PBEsol": 574.01}], "agreement": {"margin": 0.1, "all methods": {"on_each_member's_sign": {"agree": 3, "disagree": 0}, "on_each_pair's_order": {"agree": 3, "disagree": 0}}, "RPBE against r²SCAN": {"on_each_member's_sign": {"agree": 3, "disagree": 0}, "on_each_pair's_order": {"agree": 3, "disagree": 0}, "mean_difference": 0.0633, "mean_absolute_difference_as_percent_of_the_mean_size": 0.0, "mean_absolute_difference_in_changes_between_members_as_percent_of_their_mean_size": 5.1}, "PBEsol against r²SCAN": {"on_each_member's_sign": {"agree": 3, "disagree": 0}, "on_each_pair's_order": {"agree": 3, "disagree": 0}, "mean_difference": 0.0233, "mean_absolute_difference_as_percent_of_the_mean_size": 0.0, "mean_absolute_difference_in_changes_between_members_as_percent_of_their_mean_size": 6.1}}}, {"quantity": "shift from free Cr(CO)6's Cr bonded to 6 C, in eV", "methods_and_checks": ["Plane-wave PAW DFT in VASP 6.6.1, as the difference of total energies with and without a core hole, corrected on a surface for the hole's periodic images. Each functional takes the same structure, which r²SCAN+rVV10 in our DFT code relaxed, mostly from a learned potential's proposal. Each element's binding energies are tied to one measured line, so the functionals' agreement on their size shows little, and it's their changes between members that test them. The runs have a frozen core, and on our test molecules r²SCAN's 2p shifts of Al, Si, P and S were on average 6 to 7% larger than all-electron PySCF's, by up to 0.6 eV, and some metals' were off by as large a share or more. A small shift whose initial- and final-state parts nearly cancel can be off by a larger one. A member with unlike atoms of an element gives the sort that its note names. Unless the quantity names an element, that atom can be of another element from one member to the next, as the one that binds comes first. Outside metals each face has its own zero, its vacuum level, so a change of binding energy between faces includes that of their potentials, and spectra wouldn't show it as it stands. Members can differ in their site and coverage, and their own records have the known errors."], "members": [{"member": "bare NiSi(010), in the setting Pnma, whose b is the shortest axis", "note": "2p3/2 of Cr in Cr(CO)6, bonded to 6 C; counted from free Cr(CO)6's Cr bonded to 6 C; its own record has a doubt; its sort is unchecked against measurements", "r²SCAN": -2.51, "RPBE": -2.55, "PBEsol": -2.51}, {"member": "bare NiAl(110)", "note": "2p3/2 of Cr in Cr(CO)6, bonded to 6 C; counted from free Cr(CO)6's Cr bonded to 6 C; its sort is unchecked against measurements", "r²SCAN": -1.9, "RPBE": -2.01, "PBEsol": -1.96}, {"member": "bare RuAl(110)", "note": "2p3/2 of Cr in Cr(CO)6, bonded to 6 C, and to 2 Al of the surface; counted from free Cr(CO)6's Cr bonded to 6 C; its sort is unchecked against measurements", "r²SCAN": -2.96, "RPBE": -2.97, "PBEsol": -2.88}], "agreement": {"margin": 0.1, "all methods": {"on_each_member's_sign": {"agree": 3, "disagree": 0}, "on_each_pair's_order": {"agree": 3, "disagree": 0}}, "RPBE against r²SCAN": {"on_each_member's_sign": {"agree": 3, "disagree": 0}, "on_each_pair's_order": {"agree": 3, "disagree": 0}, "mean_difference": -0.0533, "mean_absolute_difference_as_percent_of_the_mean_size": 2.2, "mean_absolute_difference_in_changes_between_members_as_percent_of_their_mean_size": 9.4}, "PBEsol against r²SCAN": {"on_each_member's_sign": {"agree": 3, "disagree": 0}, "on_each_pair's_order": {"agree": 3, "disagree": 0}, "mean_difference": 0.00667, "mean_absolute_difference_as_percent_of_the_mean_size": 1.9, "mean_absolute_difference_in_changes_between_members_as_percent_of_their_mean_size": 13.2}}}, {"quantity": "O 1s binding energy from the Fermi level, in eV", "methods_and_checks": ["Plane-wave PAW DFT in VASP 6.6.1, as the difference of total energies with and without a core hole, corrected on a surface for the hole's periodic images. Each functional takes the same structure, which r²SCAN+rVV10 in our DFT code relaxed, mostly from a learned potential's proposal. Each element's binding energies are tied to one measured line, so the functionals' agreement on their size shows little, and it's their changes between members that test them. The runs have a frozen core, and on our test molecules r²SCAN's 2p shifts of Al, Si, P and S were on average 6 to 7% larger than all-electron PySCF's, by up to 0.6 eV, and some metals' were off by as large a share or more. A small shift whose initial- and final-state parts nearly cancel can be off by a larger one. A member with unlike atoms of an element gives the sort that its note names. Unless the quantity names an element, that atom can be of another element from one member to the next, as the one that binds comes first. Outside metals each face has its own zero, its vacuum level, so a change of binding energy between faces includes that of their potentials, and spectra wouldn't show it as it stands. Members can differ in their site and coverage, and their own records have the known errors."], "members": [{"member": "bare NiSi(010), in the setting Pnma, whose b is the shortest axis", "note": "1s of O in Cr(CO)6, bonded to C, and to Si of the surface; its own record has a doubt; its sort is unchecked against measurements", "r²SCAN": 531.31, "RPBE": 531.29, "PBEsol": 531.46}, {"member": "bare NiAl(110)", "note": "1s of O in Cr(CO)6, bonded to C, and to Al of the surface; its sort is unchecked against measurements", "r²SCAN": 531.66, "RPBE": 531.62, "PBEsol": 531.77}, {"member": "bare RuAl(110)", "note": "1s of O in Cr(CO)6, bonded to C, and to Ru of the surface; its sort is unchecked against measurements", "r²SCAN": 530.84, "RPBE": 530.89, "PBEsol": 531.04}], "agreement": {"margin": 0.1, "all methods": {"on_each_member's_sign": {"agree": 3, "disagree": 0}, "on_each_pair's_order": {"agree": 3, "disagree": 0}}, "RPBE against r²SCAN": {"on_each_member's_sign": {"agree": 3, "disagree": 0}, "on_each_pair's_order": {"agree": 3, "disagree": 0}, "mean_difference": -0.00333, "mean_absolute_difference_as_percent_of_the_mean_size": 0.0, "mean_absolute_difference_in_changes_between_members_as_percent_of_their_mean_size": 11.0}, "PBEsol against r²SCAN": {"on_each_member's_sign": {"agree": 3, "disagree": 0}, "on_each_pair's_order": {"agree": 3, "disagree": 0}, "mean_difference": 0.153, "mean_absolute_difference_as_percent_of_the_mean_size": 0.0, "mean_absolute_difference_in_changes_between_members_as_percent_of_their_mean_size": 11.0}}}, {"quantity": "shift from free Cr(CO)6's O bonded to C, in eV", "methods_and_checks": ["Plane-wave PAW DFT in VASP 6.6.1, as the difference of total energies with and without a core hole, corrected on a surface for the hole's periodic images. Each functional takes the same structure, which r²SCAN+rVV10 in our DFT code relaxed, mostly from a learned potential's proposal. Each element's binding energies are tied to one measured line, so the functionals' agreement on their size shows little, and it's their changes between members that test them. The runs have a frozen core, and on our test molecules r²SCAN's 2p shifts of Al, Si, P and S were on average 6 to 7% larger than all-electron PySCF's, by up to 0.6 eV, and some metals' were off by as large a share or more. A small shift whose initial- and final-state parts nearly cancel can be off by a larger one. A member with unlike atoms of an element gives the sort that its note names. Unless the quantity names an element, that atom can be of another element from one member to the next, as the one that binds comes first. Outside metals each face has its own zero, its vacuum level, so a change of binding energy between faces includes that of their potentials, and spectra wouldn't show it as it stands. Members can differ in their site and coverage, and their own records have the known errors."], "members": [{"member": "bare NiSi(010), in the setting Pnma, whose b is the shortest axis", "note": "1s of O in Cr(CO)6, bonded to C, and to Si of the surface; counted from free Cr(CO)6's O bonded to C; its own record has a doubt; its sort is unchecked against measurements", "r²SCAN": -3.88, "RPBE": -3.85, "PBEsol": -3.71}, {"member": "bare NiAl(110)", "note": "1s of O in Cr(CO)6, bonded to C, and to Al of the surface; counted from free Cr(CO)6's O bonded to C; its sort is unchecked against measurements", "r²SCAN": -3.42, "RPBE": -3.44, "PBEsol": -3.32}, {"member": "bare RuAl(110)", "note": "1s of O in Cr(CO)6, bonded to C, and to Ru of the surface; counted from free Cr(CO)6's O bonded to C; its sort is unchecked against measurements", "r²SCAN": -4.33, "RPBE": -4.21, "PBEsol": -4.06}], "agreement": {"margin": 0.1, "all methods": {"on_each_member's_sign": {"agree": 3, "disagree": 0}, "on_each_pair's_order": {"agree": 3, "disagree": 0}}, "RPBE against r²SCAN": {"on_each_member's_sign": {"agree": 3, "disagree": 0}, "on_each_pair's_order": {"agree": 3, "disagree": 0}, "mean_difference": 0.0433, "mean_absolute_difference_as_percent_of_the_mean_size": 1.5, "mean_absolute_difference_in_changes_between_members_as_percent_of_their_mean_size": 15.4}, "PBEsol against r²SCAN": {"on_each_member's_sign": {"agree": 3, "disagree": 0}, "on_each_pair's_order": {"agree": 3, "disagree": 0}, "mean_difference": 0.18, "mean_absolute_difference_as_percent_of_the_mean_size": 4.6, "mean_absolute_difference_in_changes_between_members_as_percent_of_their_mean_size": 18.7}}}, {"quantity": "C 1s binding energy from the Fermi level, in eV", "methods_and_checks": ["Plane-wave PAW DFT in VASP 6.6.1, as the difference of total energies with and without a core hole, corrected on a surface for the hole's periodic images. Each functional takes the same structure, which r²SCAN+rVV10 in our DFT code relaxed, mostly from a learned potential's proposal. Each element's binding energies are tied to one measured line, so the functionals' agreement on their size shows little, and it's their changes between members that test them. The runs have a frozen core, and on our test molecules r²SCAN's 2p shifts of Al, Si, P and S were on average 6 to 7% larger than all-electron PySCF's, by up to 0.6 eV, and some metals' were off by as large a share or more. A small shift whose initial- and final-state parts nearly cancel can be off by a larger one. A member with unlike atoms of an element gives the sort that its note names. Unless the quantity names an element, that atom can be of another element from one member to the next, as the one that binds comes first. Outside metals each face has its own zero, its vacuum level, so a change of binding energy between faces includes that of their potentials, and spectra wouldn't show it as it stands. Members can differ in their site and coverage, and their own records have the known errors."], "members": [{"member": "bare NiSi(010), in the setting Pnma, whose b is the shortest axis", "note": "1s of C in Cr(CO)6, bonded to O and Cr, and to Si and Ni of the surface; its own record has a doubt; its sort is unchecked against measurements", "r²SCAN": 284.35, "RPBE": 284.41, "PBEsol": 284.64}, {"member": "bare NiAl(110)", "note": "1s of C in Cr(CO)6, bonded to O and Cr, and to Ni of the surface; its sort is unchecked against measurements", "r²SCAN": 285.46, "RPBE": 285.4, "PBEsol": 285.63}, {"member": "bare RuAl(110)", "note": "1s of C in Cr(CO)6, bonded to O and Cr, and to 2 Ru and Al of the surface; its sort is unchecked against measurements", "r²SCAN": 285.24, "RPBE": 285.26, "PBEsol": 285.48}], "agreement": {"margin": 0.1, "all methods": {"on_each_member's_sign": {"agree": 3, "disagree": 0}, "on_each_pair's_order": {"agree": 3, "disagree": 0}}, "RPBE against r²SCAN": {"on_each_member's_sign": {"agree": 3, "disagree": 0}, "on_each_pair's_order": {"agree": 3, "disagree": 0}, "mean_difference": 0.00667, "mean_absolute_difference_as_percent_of_the_mean_size": 0.0, "mean_absolute_difference_in_changes_between_members_as_percent_of_their_mean_size": 10.8}, "PBEsol against r²SCAN": {"on_each_member's_sign": {"agree": 3, "disagree": 0}, "on_each_pair's_order": {"agree": 3, "disagree": 0}, "mean_difference": 0.233, "mean_absolute_difference_as_percent_of_the_mean_size": 0.1, "mean_absolute_difference_in_changes_between_members_as_percent_of_their_mean_size": 10.8}}}, {"quantity": "shift from free Cr(CO)6's C bonded to O and Cr, in eV", "methods_and_checks": ["Plane-wave PAW DFT in VASP 6.6.1, as the difference of total energies with and without a core hole, corrected on a surface for the hole's periodic images. Each functional takes the same structure, which r²SCAN+rVV10 in our DFT code relaxed, mostly from a learned potential's proposal. Each element's binding energies are tied to one measured line, so the functionals' agreement on their size shows little, and it's their changes between members that test them. The runs have a frozen core, and on our test molecules r²SCAN's 2p shifts of Al, Si, P and S were on average 6 to 7% larger than all-electron PySCF's, by up to 0.6 eV, and some metals' were off by as large a share or more. A small shift whose initial- and final-state parts nearly cancel can be off by a larger one. A member with unlike atoms of an element gives the sort that its note names. Unless the quantity names an element, that atom can be of another element from one member to the next, as the one that binds comes first. Outside metals each face has its own zero, its vacuum level, so a change of binding energy between faces includes that of their potentials, and spectra wouldn't show it as it stands. Members can differ in their site and coverage, and their own records have the known errors."], "members": [{"member": "bare NiSi(010), in the setting Pnma, whose b is the shortest axis", "note": "1s of C in Cr(CO)6, bonded to O and Cr, and to Si and Ni of the surface; counted from free Cr(CO)6's C bonded to O and Cr; its own record has a doubt; its sort is unchecked against measurements", "r²SCAN": -4.49, "RPBE": -4.28, "PBEsol": -4.19}, {"member": "bare NiAl(110)", "note": "1s of C in Cr(CO)6, bonded to O and Cr, and to Ni of the surface; counted from free Cr(CO)6's C bonded to O and Cr; its sort is unchecked against measurements", "r²SCAN": -3.27, "RPBE": -3.2, "PBEsol": -3.12}, {"member": "bare RuAl(110)", "note": "1s of C in Cr(CO)6, bonded to O and Cr, and to 2 Ru and Al of the surface; counted from free Cr(CO)6's C bonded to O and Cr; its sort is unchecked against measurements", "r²SCAN": -3.57, "RPBE": -3.38, "PBEsol": -3.29}], "agreement": {"margin": 0.1, "all methods": {"on_each_member's_sign": {"agree": 3, "disagree": 0}, "on_each_pair's_order": {"agree": 3, "disagree": 0}}, "RPBE against r²SCAN": {"on_each_member's_sign": {"agree": 3, "disagree": 0}, "on_each_pair's_order": {"agree": 3, "disagree": 0}, "mean_difference": 0.157, "mean_absolute_difference_as_percent_of_the_mean_size": 4.1, "mean_absolute_difference_in_changes_between_members_as_percent_of_their_mean_size": 11.5}, "PBEsol against r²SCAN": {"on_each_member's_sign": {"agree": 3, "disagree": 0}, "on_each_pair's_order": {"agree": 3, "disagree": 0}, "mean_difference": 0.243, "mean_absolute_difference_as_percent_of_the_mean_size": 6.4, "mean_absolute_difference_in_changes_between_members_as_percent_of_their_mean_size": 12.3}}}, {"quantity": "shift from the substrate's own line, of a surface atom that the species has changed, in eV", "methods_and_checks": ["Plane-wave PAW DFT in VASP 6.6.1, as the difference of total energies with and without a core hole, corrected on a surface for the hole's periodic images. Each functional takes the same structure, which r²SCAN+rVV10 in our DFT code relaxed, mostly from a learned potential's proposal. Each element's binding energies are tied to one measured line, so the functionals' agreement on their size shows little, and it's their changes between members that test them. The runs have a frozen core, and on our test molecules r²SCAN's 2p shifts of Al, Si, P and S were on average 6 to 7% larger than all-electron PySCF's, by up to 0.6 eV, and some metals' were off by as large a share or more. A small shift whose initial- and final-state parts nearly cancel can be off by a larger one. A member with unlike atoms of an element gives the sort that its note names. Unless the quantity names an element, that atom can be of another element from one member to the next, as the one that binds comes first. Outside metals each face has its own zero, its vacuum level, so a change of binding energy between faces includes that of their potentials, and spectra wouldn't show it as it stands. Members can differ in their site and coverage, and their own records have the known errors."], "members": [{"member": "bare NiSi(010), in the setting Pnma, whose b is the shortest axis", "note": "2p3/2 of surface Ni bonded to 4 Si, and to C of the species; its own record has a doubt; its sort is unchecked against measurements", "r²SCAN": -0.75, "RPBE": -0.71, "PBEsol": -0.7}, {"member": "bare NiAl(110)", "note": "2p3/2 of surface Ni bonded to 6 Al and 4 Ni, and to C of the species; its sort is unchecked against measurements", "r²SCAN": 0.69, "RPBE": 0.64, "PBEsol": 0.62}, {"member": "bare RuAl(110)", "note": "2p3/2 of surface Al bonded to 6 Ru and 3 Al, and to 2 C and Cr of the species; its sort is unchecked against measurements", "r²SCAN": 0.72, "RPBE": 0.69, "PBEsol": 0.68}], "agreement": {"margin": 0.1, "all methods": {"on_each_member's_sign": {"agree": 3, "disagree": 0}, "on_each_pair's_order": {"agree": 2, "disagree": 0, "too_close_to_tell": 1}}, "RPBE against r²SCAN": {"on_each_member's_sign": {"agree": 3, "disagree": 0}, "on_each_pair's_order": {"agree": 2, "disagree": 0, "too_close_to_tell": 1}, "mean_difference": -0.0133, "mean_absolute_difference_as_percent_of_the_mean_size": 5.6, "mean_absolute_difference_in_changes_between_members_as_percent_of_their_mean_size": 6.1}, "PBEsol against r²SCAN": {"on_each_member's_sign": {"agree": 3, "disagree": 0}, "on_each_pair's_order": {"agree": 2, "disagree": 0, "too_close_to_tell": 1}, "mean_difference": -0.02, "mean_absolute_difference_as_percent_of_the_mean_size": 7.4, "mean_absolute_difference_in_changes_between_members_as_percent_of_their_mean_size": 8.2}}}]}